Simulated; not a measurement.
{"formula": "Ba2PF", "space_group": "P3m1", "property": "band gap", "method": {"name": "HSE06, without phonons or spin–orbit coupling, but for the values that name the coupling", "program": "dft", "known_error": "In our tests on 150 semiconductors to which it gave 1 to 4 eV, HSE06 missed the measured gap by 0.3 eV on average, and was up to about 1 eV too narrow in ionic ones."}, "structure": {"cell": {"a": 4.583, "c": 7.153}, "sites": [["Ba", "1a", 0, 0, 0], ["Ba", "1b", "1/3", "2/3", 0.4779], ["P", "1c", "2/3", "1/3", 0.217], ["F", "1a", 0, 0, 0.6343]], "relaxed_in": "r²SCAN+rVV10", "starting_structure": "a calculated one from the Alexandria database"}, "values": {"band_gap_eV": 1.8, "gap_type": "indirect", "valence_top_at": "L", "conduction_bottom_at": "Γ", "least_direct_gap_eV": 1.91, "least_direct_gap_at": "Γ", "band_gap_with_spin_orbit_eV": 1.79}, "ground_state": {"method": "r²SCAN+rVV10", "program": "dft", "energy_above_hull_meV_per_atom": 118, "band_gap_eV": 1.29, "magnetic_order": "none"}, "notes_on_the_results": {"notes": ["The gap with spin–orbit coupling is HSE06's, less the 0.01 eV that the coupling takes from the gap in r²SCAN on this structure."]}, "run_times": {"this_property": ["HSE06 single point (4 atoms, 144 k-points): 10 s on 16 vCPUs (AMD EPYC).", "r²SCAN single point, 2 runs (4 atoms): 6 s (100 k-points) and 8 s (384 k-points) on 4 vCPUs (AMD EPYC).", "r²SCAN single point with band energies, 2 runs (4 atoms, 100 k-points): 6 s (bands at 21 k-points) and 8 s (bands at 68 k-points) on 4 vCPUs (AMD EPYC).", "r²SCAN+SOC single point with band energies (4 atoms, 100 k-points, with a search for the band edges over many further k-points): 9 s on 16 vCPUs (AMD EPYC).", "Together these used 6.9 vCPU-minutes.", "Of these, the runs added for a study of the band edges with spin–orbit coupling (methods run: r²SCAN, r²SCAN+SOC) used 4.3 vCPU-minutes.", "A calculation may also rest on runs that weren't added for it."]}}